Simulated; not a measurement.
{"formula": "Li2SrNpCl8", "space_group": "P2/m", "property": "orbital make-up of the electronic states", "method": {"name": "r²SCAN+U (U = 1 eV on Np), with Löwdin's projections of the states", "program": "dft", "known_error": "We haven't tested it with a U on an f shell, and without a U another choice of orbitals often changes a share by 10 to 60% of itself, and typically moves a centre by 0.1 eV, or by 0.3 for an early metal's d and 0.7 for a metal's p."}, "notes": ["The DFT code projects the states on free atoms' orbitals, made orthogonal by Löwdin's method, and our own script averages over energy, so counts and shares are approximate.", "A shell's centre is the mean energy of the middle 80% of its filled states, over all its element's atoms, and its marks are the means around their 10% and 90% points. Its count includes its share of the bonds, so a formally empty shell has one too.", "Energies are from the valence-band top, and states are counted down to −12 eV, or −17 for Np 6d and Cl 3p. A shell may have gaps between its marks, so its centre is a mean and needn't be a level. Weight in a distant band can pull a mark far out, and the centre too.", "The U lowers the filled states of the shell that it acts on and raises the empty ones, so these figures depend on its size.", "In reality the 5f states of Np are much changed by spin–orbit coupling and by correlation, which are left out, so their figures are only a rough guide.", "The shares of the highest filled and the lowest empty state are means over any states that are degenerate with them. Those within 0.3 eV can differ, since a flatter band nearby can outweigh that state.", "The rest of the states lies in shells that aren't named, such as most elements' outer s, or in no orbital, as between the atoms. Most metals' empty p shells aren't projected on, so their neighbours' counts and shares take in part of that weight.", "The empty d shell of Sr is projected on for the shares, and not for the counts.", "The d shells of Sr and Np are wide enough to take in part of the neighbours' states, so their weight in the filled states can be too high.", "The remaining notes are on the crystal's structure and ground state.", "The ground state's moments on neptunium are the spins alone, without the orbital moments that spin–orbit coupling brings. The real moments on neptunium, and their order, may be quite different, or they may vanish.", "With spin–orbit coupling a gap in r²SCAN+U is usually too narrow, so it needn't be nearer the real one than the gap without.", "r²SCAN+U can choose the wrong magnetic order, or give one to a crystal that really has none."], "caution": "The crystal's structure or ground state is in some doubt; see the notes after the results.", "structure": {"cell": {"a": 6.147, "b": 8.61, "c": 6.21, "beta": 93.32}, "sites": [["Li", "2i", 0, 0.1953, 0], ["Sr", "1g", 0.5, 0, 0.5], ["Np", "1h", 0.5, 0.5, 0.5], ["Cl", "2m", 0.2025, 0, 0.8289], ["Cl", "2n", 0.2341, 0.5, 0.8014], ["Cl", "4o", 0.2718, 0.2716, 0.3069]], "relaxed_in": "r²SCAN+U (U = 1 eV on Np)", "starting_structure": "a calculated one from the Alexandria database"}, "values": {"filled_shells": {"Np 6d": {"electrons_per_atom": 2.1, "centre_eV": null, "lower_mark_eV": null, "upper_mark_eV": -1.6}, "Np 5f": {"electrons_per_atom": 3.8, "centre_eV": -0.85, "lower_mark_eV": -1.9, "upper_mark_eV": -0.1}, "Cl 3p": {"electrons_per_atom": 5.5, "centre_eV": -1.45, "lower_mark_eV": -2.7, "upper_mark_eV": -0.4}}, "shares_within_0.3_eV_of_the_valence_band_top_percent": {"Cl 3p": 68, "Np 5f": 31, "Sr 4d": 1, "the rest": 1}, "shares_within_0.3_eV_of_the_conduction_band_bottom_percent": {"Np 5f": 84, "Cl 3p": 14, "the rest": 2}, "shares_of_the_highest_filled_state_percent": {"Np 5f": 50, "Cl 3p": 49, "the rest": 1}, "shares_of_the_lowest_empty_state_percent": {"Np 5f": 87, "Cl 3p": 10, "Sr 4d": 2, "the rest": 1}, "other_spins_edge_below_the_valence_band_top_eV": 0.17, "other_spins_edge_above_the_conduction_band_bottom_eV": 0.72, "top_and_bottom_have_opposite_spins": false}, "ground_state": {"method": "r²SCAN+U", "program": "dft", "energy_above_hull_meV_per_atom": 47, "magnetic_order": "ferromagnetic", "kind_of_order_is_decided_in_this_method": false}, "notes_on_the_results": {"notes": ["Part of Np 6d lies far down, among the s bands, which pull its lower mark down to −13.9 eV, and can pull its centre too, which comes out at −4.51 eV, so neither is given as a value.", "The remaining notes are on the crystal's structure and ground state.", "The magnetic order is undecided, since the lowest states are too close to rank with confidence.", "The gap depends on the order: in r²SCAN+U and on the same k-points, another state, with opposed spins and no net moment, has a gap that is 0.07 eV wider.", "The electrons with a U may settle in several states, and this is the lowest that a search found in this cell."]}, "run_times": {"this_property": ["r²SCAN+U single point with density of states, 2 runs (12 atoms, 48 k-points, 567-point k-mesh for the density of states, spin-polarised): 57 to 62 s each on 16 vCPUs (Intel Xeon).", "Of these, the runs added for the analysis of the shells (methods run: r²SCAN+U) used 15 vCPU-minutes.", "Of these, the runs added for the analysis of the band edges (methods run: r²SCAN+U) used 17 vCPU-minutes.", "A calculation may also rest on runs that weren't added for it."]}}